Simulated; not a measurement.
{"formula": "Ag2(HF)2(HF2)F2", "space_group": "C2/c", "property": "orbital make-up of the electronic states", "method": {"name": "r²SCAN, with Löwdin's projections of the states", "program": "our DFT code", "known_error": "In our tests on 61 crystals, our DFT code and VASP agreed within 0.05 eV on a centre and 1 point on a share nine times in ten, but another choice of orbitals often changes a share by 10 to 60% of itself, and typically moves a centre by 0.1 eV, or by 0.3 for an early metal's d and 0.7 for a metal's p."}, "notes": ["Our DFT code projects the states on free atoms' orbitals, made orthogonal by Löwdin's method, and our own script averages over energy, so counts and shares are approximate.", "A shell's centre is the mean energy of the middle 80% of its filled states, over all its element's atoms, and its marks are the means around their 10% and 90% points. Its count includes its share of the bonds, so a formally empty shell has one too.", "What a shell has below the lowest energy that is counted, as in the 2s bands of N, O and F, is left out, so its count can be short.", "Energies are from the valence-band top, and states are counted down to −12 eV. A shell may have gaps between its marks, so its centre is a mean and needn't be a level. Weight in a distant band can pull a mark far out, and the centre too.", "The shares of the highest filled and the lowest empty state are means over any states that are degenerate with them. Those within 0.3 eV can differ, since a flatter band nearby can outweigh that state.", "The rest of the states lies in shells that aren't named, such as most elements' outer s, or in no orbital, as between the atoms. Most metals' empty p shells aren't projected on, so their neighbours' counts and shares take in part of that weight.", "The remaining notes are on the crystal's structure and ground state.", "r²SCAN can choose the wrong magnetic order, or give one to a crystal that really has none."], "caution": "The crystal's structure or ground state is in some doubt; see the notes after the results.", "values": {"filled_shells": {"Ag 4d": {"electrons_per_atom": 9.6, "centre_eV": -1.72, "lower_mark_eV": -4.2, "upper_mark_eV": -0.6}, "H 1s": {"electrons_per_atom": 0.3, "centre_eV": -7.73, "lower_mark_eV": -8.0, "upper_mark_eV": -6.5}, "F 2p": {"electrons_per_atom": 5.6, "centre_eV": -4.08, "lower_mark_eV": -7.0, "upper_mark_eV": -2.2}}, "shares_within_0.3_eV_of_the_valence_band_top_percent": {"Ag 4d": 74, "F 2p": 23, "the rest": 2}, "shares_within_0.3_eV_of_the_conduction_band_bottom_percent": {"Ag 4d": 67, "F 2p": 31, "the rest": 1}, "shares_of_the_highest_filled_state_percent": {"Ag 4d": 72, "F 2p": 26, "the rest": 2}, "shares_of_the_lowest_empty_state_percent": {"Ag 4d": 69, "F 2p": 30, "the rest": 2}, "other_spins_edge_below_the_valence_band_top_eV": 0.3, "other_spins_edge_above_the_conduction_band_bottom_eV": 3.15, "top_and_bottom_have_opposite_spins": false}, "structure": {"cell": {"a": 10.46, "b": 6.707, "c": 10.281, "beta": 116.65}, "sites": [["Ag", "8f", 0.0685, 0.245, 0.0061], ["H", "4e", 0, 0.5003, 0.25], ["H", "8f", 0.168, 0.0738, 0.7646], ["F", "8f", -0.0157, 0.5016, 0.3523], ["F", "8f", 0.109, 0.0362, 0.628], ["F", "8f", 0.2095, 0.11, 0.8735]], "relaxed_in": "r²SCAN", "starting_structure": "a calculated one from the Alexandria database"}, "ground_state": {"method": "r²SCAN", "program": "our DFT code", "energy_above_hull_meV_per_atom": 43, "magnetic_order": "ferromagnetic", "kind_of_order_is_decided_in_this_method": false}, "notes_on_the_results": {"notes": ["The remaining notes are on the crystal's structure and ground state.", "The magnetic order is undecided, since the lowest states are too close to rank with confidence.", "Without a U, the gap in r²SCAN of a compound with moments on an open d shell can be several times too narrow."]}, "run_times": {"this_property": ["Our DFT code, r²SCAN single point with density of states (22 atoms, 6×6×6 k-mesh, 11×11×11 k-mesh for the density of states, spin-polarised): 2.3 min on 16 vCPUs (Intel Xeon)."]}}